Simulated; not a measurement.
{"formula": "MnGaIrO6", "space_group": "C2/c", "property": "band gap", "method": {"name": "HSE06, without phonons or spin–orbit coupling", "program": "dft", "known_error": "In our tests on 44 magnetic insulators of 3d metals, HSE06 missed the measured gap, mostly an edge of absorption, by 0.7 eV on average, and was usually too wide."}, "notes": ["Whether the gap is direct is judged in the zone of the magnetic cell, which is twice as large as the crystal's primitive cell and folds its bands.", "HSE06 with spin–orbit coupling isn't set up here for magnets.", "Spin–orbit coupling, which is left out, may change this gap.", "An atomic sphere holds only a third to three quarters of a 4d or 5d ion's spin.", "The remaining notes are on the crystal's structure and ground state.", "The ground state's band edges weren't searched for again with spin–orbit coupling, so its gap with that may be too wide. The ground state's two gaps alone don't show whether spin–orbit coupling has inverted the bands.", "The magnetic orders were compared without spin–orbit coupling, which is strong on Ir, and can change which is lowest.", "r²SCAN+U can choose the wrong magnetic order, or give one to a crystal that really has none.", "With a U, an order of the d orbitals can distort a crystal far more than it really does."], "caution": "Some of these results are doubtful; see the notes after them.", "structure": {"cell": {"a": 5.106, "b": 8.469, "c": 8.593, "beta": 93.52}, "sites": [["Mn", "4a", 0, 0, 0], ["Ga", "4e", 0, 0.3276, 0.25], ["Ir", "4e", 0, 0.6636, 0.25], ["O", "8f", 0.1385, 0.497, 0.6272], ["O", "8f", 0.1604, 0.1696, 0.6306], ["O", "8f", 0.1647, 0.1673, 0.1265]], "relaxed_in": "r²SCAN+U (U = 1.7 eV on Mn)", "starting_structure": "a calculated one from the Alexandria database"}, "values": {"band_gap_eV": 1.12, "gap_type": "indirect, but nearly direct", "least_direct_gap_eV": 1.13, "band_gap_with_spin_orbit_eV": null, "sizes_of_the_largest_moments_within_atomic_spheres_μB": {"Mn": 3.34, "Ir": 1.02, "O": 0.32}}, "ground_state": {"method": "r²SCAN+U", "program": "dft", "energy_above_hull_meV_per_atom": 135, "band_gap_eV": 0.16, "band_gap_with_spin_orbit_eV": 0.09, "magnetic_order": "antiferromagnetic"}, "notes_on_the_results": {"notes": ["HSE06 can hold up moments and open a false gap in a compound of a 4d or 5d metal that is really a metal, as many ruthenates and molybdates are.", "The remaining notes are on the crystal's structure and ground state.", "The crystal's relaxation began in space group P-31c with 18 atoms in the primitive cell, and didn't keep that symmetry.", "Against the structure on which the magnetic orders were first compared, the lowest one's relaxation strains the crystal by up to 5.6% and shifts atoms by up to 0.13 Å."]}, "run_times": {"this_property": ["HSE06 single point with band energies, 2 runs (36 atoms, 24 k-points, spin-polarised): 75 s (bands at 5 k-points) and 90 s (bands at 6 k-points) on 16 vCPUs (AMD EPYC)."]}}